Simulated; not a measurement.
{"material": "NbN on AlN(0001)", "family": "contacts to nitride semiconductors", "design": {"semiconductor": "AlN", "face": "(0001)", "contact": "NbN"}, "name": "NbN on AlN(0001)", "semiconductor": "AlN", "semiconductor_face": "(0001)", "contact": "NbN", "contact_structure": "rock salt", "contact_space_group": "Fm-3m", "spin": "none, so any magnetic order is left out", "terminating_element": null, "segregated_element": null, "method": "Periodic cells of alternating semiconductor and contact, each with two interfaces and its own orientation of the contact, which takes the strain. The learned potential PET-MAD chose each cell's endings and arrangement. Our DFT code then relaxed all but the semiconductor's middle in r²SCAN (PAW, 480 eV). A barrier joins r²SCAN's Fermi level to the bulk's HSE06 band edges through the electrostatic potential in that middle, with spin–orbit coupling in the valence edge. It is the named face's, and the interface energy is the mean of that face's and the opposite one's. The interface energy is against the bulk semiconductor and a bulk supercell of the strained contact that is free to distort, at the chemical potentials given, which are in the middle of any range that is left free, and against the pure element for any added atoms. That supercell has the area in which the cell was searched, and is at least 8 Å thick. The interface energy with no reservoir has each cell at the potentials that favour it least, of those that the two crystals allow. A relaxation has settled once its forces are under 0.12 eV/Å and the next step promises under 0.03 eV, or once they are under 0.35 eV/Å and two steps have gained under 0.03 eV.", "check_against_measurements": {"summary": "This method failed its comparison with measurements on such contacts. Against published electron barriers of 13 contacts on GaN and AlN, it was 1.16 eV off (root mean square), though studies of n-type and p-type layers differ by more than that among themselves. Within one study, the difference between two contacts was 1.00 eV off, which is worse than the 0.42 eV of predicting none. AlGaN₂, BN, most compounds and interface energies are unchecked. That comparison came before the search was made to favour stoichiometric faces, and a rerun of most of its cases was still worse than predicting none. The calculated gaps of GaN and AlN are 3.15 and 5.61 eV, against a measured 3.43 (Liu et al., MRS Proceedings) and 6.02 (Physical Review B 82, 075208, 2010). So these values are this method's, and aren't known to be a real contact's.", "properties": {}}, "notes": ["with one cell, the barrier is that of the arrangement found, and another search could give a different one", "on this polar face the barrier is rough, as the potential's slope in the semiconductor's middle is followed in a straight line to the face", "every interface is clean and at 0 K; the search lets the outer 3 to 4 Å of each crystal mix, which for a reactive metal can take up most or all of the contact, as that may be only 11 Å thick", "the search is short and can miss the lowest arrangement, and the barriers have no image lowering or band bending", "the k-mesh is shifted to leave out the zone's centre, so states at a band's very edge aren't sampled; a negative barrier means that the Fermi level lies in the band, and its size is rough", "VASP supplied the band edges' small steps from the k-mesh to the true extrema, and the spin–orbit shift", "the search could add or remove outer atoms, so the element that meets the contact needn't be the one that usually ends this face"], "electron_barrier_eV": 3.26, "hole_barrier_eV": 2.35, "hse06_band_gap_eV": 5.61, "interface_energy_J_per_m2": 0.58, "interface_energy_with_no_reservoir_J_per_m2": 0.93, "values_are": "means over the cells", "cells_without_a_result": 0, "barrier_standard_error_eV": 0.27, "barrier_standard_error_is": "from the 0.27 eV by which such a contact's cells usually scatter", "chemical_potentials_against_the_elements_eV": {"Al": -2.16, "N": -1.11, "Nb": -1.11}, "cells": [{"contact_face": "(111)", "contact_strains_percent": [-0.4, -0.4], "area_angstrom2": 25.1, "formula": "Al24N42Nb17", "electron_barrier_eV": 3.26, "hole_barrier_eV": 2.35, "interface_energy_J_per_m2": 0.58, "rough_electron_barrier_at_the_opposite_face_eV": 1.24, "k_mesh": [6, 6, 1], "largest_force_eV_per_angstrom": 0.138, "relaxation_settled": true, "thickest_mixed_layer_angstrom": 0.0, "contact_atoms": 32, "contact_atoms_over_3.6_angstrom_from_the_semiconductors": 19, "structure_from_the_learned_potential": {"lattice_angstrom": [[0.0, 5.38, 0.0], [-4.659, -2.69, 0.0], [0.097, 0.037, 35.308]], "species": ["Nb", "Nb", "Nb", "N", "N", "N", "Nb", "Nb", "N", "N", "N", "Al", "Al", "Al", "N", "N", "N", "Al", "Al", "Al", "N", "N", "N", "Al", "Al", "Al", "N", "N", "N", "Al", "Al", "Al", "N", "N", "N", "Al", "Al", "Al", "N", "N", "N", "Al", "Al", "Al", "N", "N", "N", "Al", "Al", "Al", "N", "N", "N", "Al", "Al", "Al", "N", "N", "N", "Nb", "Nb", "Nb", "N", "N", "N", "Nb", "Nb", "Nb", "N", "N", "N", "Nb", "Nb", "Nb", "N", "N", "N", "Nb", "Nb", "Nb", "N", "N", "N"], "cartesian_positions_angstrom": [[-1.598, 2.755, -14.208], [-4.592, 2.668, -14.195], [-3.145, -0.068, -14.208], [-1.472, 4.464, -13.008], [-0.035, 1.859, -13.025], [-3.158, 1.714, -13.005], [-1.554, 0.891, -11.98], [-3.105, 3.584, -11.962], [-3.045, -0.039, -10.343], [-4.656, -2.621, -10.342], [-1.614, 2.654, -10.341], [-4.659, -0.838, -9.654], [-1.5, 4.451, -9.652], [-3.158, 1.76, -9.654], [0.0, 1.807, -7.794], [-1.54, 4.475, -7.793], [-3.118, 1.785, -7.794], [-3.102, -0.004, -7.162], [-0.0, 0.005, -7.162], [-1.558, 2.686, -7.162], [-3.104, -0.002, -5.286], [0.0, 0.001, -5.286], [-1.555, 2.688, -5.287], [-0.0, 1.793, -4.665], [-1.552, 4.482, -4.665], [-3.107, 1.792, -4.665], [0.0, 1.793, -2.781], [-1.553, 4.483, -2.781], [-3.106, 1.793, -2.781], [-3.106, 0.0, -2.193], [0.0, 0.0, -2.193], [-1.553, 2.69, -2.193], [-3.106, 0.0, -0.294], [0.0, 0.0, -0.294], [-1.553, 2.69, -0.294], [0.0, 1.793, 0.294], [-1.553, 4.483, 0.294], [-3.106, 1.793, 0.294], [0.0, 1.793, 2.193], [-1.553, 4.483, 2.193], [-3.106, 1.793, 2.193], [-3.106, 0.0, 2.781], [0.0, 0.0, 2.781], [-1.553, 2.69, 2.781], [-3.105, -0.0, 4.686], [-0.0, 0.001, 4.686], [-1.554, 2.69, 4.687], [0.0, 1.794, 5.265], [-1.552, 4.483, 5.268], [-3.107, 1.793, 5.264], [-3.107, 1.793, 7.171], [0.001, 1.795, 7.172], [-1.551, -0.896, 7.179], [-3.111, 0.006, 7.746], [-1.554, 2.682, 7.741], [-4.651, -2.684, 7.746], [-3.112, -0.001, 9.655], [-4.658, 2.692, 9.654], [-1.551, 2.684, 9.65], [-1.555, -0.904, 10.577], [0.0, 1.793, 10.811], [-3.106, 1.795, 10.856], [-3.048, -1.682, 12.026], [-1.497, 0.779, 12.038], [-0.113, 3.593, 12.023], [-1.654, 2.616, 13.202], [-4.521, 2.637, 13.239], [-3.135, 0.13, 13.252], [-3.043, 1.8, 14.728], [-0.039, 1.765, 14.463], [-1.53, 4.495, 14.597], [-1.422, 0.947, 16.003], [-3.21, 3.672, 15.877], [0.045, 3.449, 15.86], [0.149, 5.233, 17.166], [-1.576, 2.868, 17.148], [-3.063, 0.014, 17.168], [-2.875, 1.748, 18.417], [-0.032, 1.754, 18.324], [-1.48, 4.672, 18.432], [-1.432, 0.948, 19.875], [-3.042, 3.616, 19.664], [0.085, 3.602, 19.681]]}, "structure_relaxed_in_r2scan": {"lattice_angstrom": [[0.0, 5.38, 0.0], [-4.659, -2.69, 0.0], [0.064, 0.209, 35.329]], "species": ["Nb", "Nb", "Nb", "N", "N", "N", "Nb", "Nb", "N", "N", "N", "Al", "Al", "Al", "N", "N", "N", "Al", "Al", "Al", "N", "N", "N", "Al", "Al", "Al", "N", "N", "N", "Al", "Al", "Al", "N", "N", "N", "Al", "Al", "Al", "N", "N", "N", "Al", "Al", "Al", "N", "N", "N", "Al", "Al", "Al", "N", "N", "N", "Al", "Al", "Al", "N", "N", "N", "Nb", "Nb", "Nb", "N", "N", "N", "Nb", "Nb", "Nb", "N", "N", "N", "Nb", "Nb", "Nb", "N", "N", "N", "Nb", "Nb", "Nb", "N", "N", "N"], "cartesian_positions_angstrom": [[-1.572, 2.788, -14.168], [-4.571, 2.714, -14.254], [-3.15, -0.107, -14.242], [-1.467, 4.497, -12.995], [-0.033, 1.872, -12.988], [-3.12, 1.721, -13.048], [-1.545, 0.876, -12.018], [-3.116, 3.573, -11.984], [-3.04, -0.037, -10.292], [-4.658, -2.618, -10.296], [-1.62, 2.653, -10.292], [-4.659, -0.835, -9.666], [-1.501, 4.45, -9.66], [-3.158, 1.76, -9.66], [0.0, 1.81, -7.772], [-1.538, 4.474, -7.768], [-3.121, 1.785, -7.768], [-3.099, -0.004, -7.172], [-0.001, 0.009, -7.172], [-1.56, 2.684, -7.173], [-3.105, -0.002, -5.279], [0.001, 0.001, -5.279], [-1.555, 2.69, -5.279], [-0.001, 1.793, -4.675], [-1.553, 4.483, -4.675], [-3.106, 1.792, -4.675], [0.0, 1.793, -2.781], [-1.553, 4.483, -2.781], [-3.106, 1.793, -2.781], [-3.106, 0.0, -2.193], [0.0, 0.0, -2.193], [-1.553, 2.69, -2.193], [-3.106, 0.0, -0.294], [0.0, 0.0, -0.294], [-1.553, 2.69, -0.294], [0.0, 1.793, 0.294], [-1.553, 4.483, 0.294], [-3.106, 1.793, 0.294], [0.0, 1.793, 2.193], [-1.553, 4.483, 2.193], [-3.106, 1.793, 2.193], [-3.106, 0.0, 2.781], [0.0, 0.0, 2.781], [-1.553, 2.69, 2.781], [-3.105, 0.002, 4.674], [0.0, 0.0, 4.673], [-1.552, 2.69, 4.672], [0.001, 1.793, 5.276], [-1.552, 4.482, 5.274], [-3.105, 1.796, 5.276], [-3.105, 1.799, 7.17], [0.002, 1.792, 7.169], [-1.552, -0.899, 7.164], [-3.101, 0.008, 7.76], [-1.55, 2.688, 7.772], [-4.662, -2.694, 7.769], [-3.093, -0.005, 9.637], [-4.684, 2.695, 9.657], [-1.524, 2.697, 9.66], [-1.605, -0.976, 10.756], [0.118, 1.736, 10.702], [-3.108, 1.868, 10.891], [-3.127, -1.604, 12.1], [-1.515, 0.866, 12.061], [-0.006, 3.508, 12.012], [-1.639, 2.715, 13.182], [-4.561, 2.647, 13.224], [-3.126, 0.209, 13.469], [-3.006, 2.012, 14.724], [-0.075, 1.826, 14.465], [-1.47, 4.593, 14.602], [-1.423, 1.066, 15.99], [-3.144, 3.895, 15.852], [0.136, 3.588, 15.825], [0.195, 5.439, 17.137], [-1.485, 2.99, 17.133], [-3.053, 0.149, 17.253], [-2.843, 1.932, 18.427], [-0.058, 1.871, 18.437], [-1.391, 4.838, 18.455], [-1.498, 1.111, 19.91], [-3.002, 3.765, 19.673], [0.082, 3.764, 19.728]]}}], "notes_on_the_results": {"notes": ["at this strain the contact's ideal crystal is unstable, and distorts in the cell as it does in the bulk; the interface energy is rough, since a thin film needn't distort just as that bulk does, and each 0.03 eV an atom between them is worth about 0.3 J/m², or 53% of the interface energy", "the search could add or remove atoms at the chemical potentials given, as if from a reservoir, and the interface energy includes what that gained; had the two crystals been their only source, with pure elements left over, the same cells would give 0.93 J/m², or less if those elements reacted in turn"]}, "run_times": ["structure search with the learned potential PET-MAD, 2 runs (83 to 205 atoms): 341 to 878 s each on 16 vCPUs (Intel Xeon).", "r²SCAN relaxation in our DFT code (83 atoms): 299 s on 16 vCPUs (Intel Xeon).", "r²SCAN single point in our DFT code (83 atoms): 190 s on 16 vCPUs (Intel Xeon).", "relaxation of the strained bulk contact with the learned potential PET-MAD (2 atoms): 13 s on 4 vCPUs (AMD EPYC).", "relaxations of a shaken bulk supercell with the learned potential PET-MAD (24 atoms): 26 s on 16 vCPUs (AMD EPYC).", "r²SCAN relaxation of a bulk supercell of the contact in our DFT code (24 atoms): 102 s on 16 vCPUs (Intel Xeon).", "r²SCAN single point of a bulk supercell of the contact in our DFT code, 2 runs (24 atoms): 47 to 62 s each on 16 vCPUs (Intel Xeon).", "r²SCAN single points of the bulk references in our DFT code (2 atoms): 8 s on 16 vCPUs (Intel Xeon)."]}